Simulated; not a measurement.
{"formula": "EuZnSbF", "space_group": "P4/nmm", "property": "phonon spectrum", "method": {"name": "harmonic phonons by finite displacements in r²SCAN", "program": "The DFT code for the forces and phonopy 4.13 for the interpolation, with our own scripts for the force constants and sums", "known_error": "In our tests on crystals that r²SCAN makes magnetic metals, the highest optical frequency at Γ, without any longitudinal shift, was typically 4% from the measured one and at worst 19% (12 crystals), but it gave a stable ferromagnet (hcp Co) a large imaginary mode in two programs."}, "notes": ["The force constants are from frozen waves at 10 distinct wavevectors, on a superlattice that is at least 12 Å across. The softest waves were calculated again with more k-points.", "Its magnetic state has less symmetry than its space group, as has any distortion that comes with it, which can split modes, and where it makes two kinds of one named point, the softer is listed.", "The electrons are smeared by 0.15 eV, which weakens any anomaly that comes from the Fermi surface.", "The sums over the modes are given whether or not the crystal survives to each temperature, and leave out anharmonicity, thermal expansion, the electrons' part and the spins' part.", "The k-points can move a metal's low modes far: in our tests a denser mesh raised one by half in one metal, and made a large imaginary one real in another.", "An instability that the Fermi surface causes between the calculated wavevectors could be missed, as could a weak one to a uniform strain.", "The Debye temperature is that of a Debye spectrum with the same mean frequency, and can lie far from the usual one, which rests on the sound waves.", "The dispersion's lines are in the reciprocal axes of the conventional cell, and run from Γ up to the wave that doubles the primitive cell. A point with * is interpolated, which is least sure for the lowest branches, and can make a real mode imaginary. The moments make some equivalent directions unlike. Each line is only one of those, and its indices don't say which.", "The values leave out spin–orbit coupling.", "The remaining notes are on the crystal's structure and ground state.", "r²SCAN can make the volume of a compound of divalent Eu 5% too small.", "r²SCAN puts europium's filled 4f states too high, so the real gap may be much wider than r²SCAN's.", "r²SCAN can choose the wrong magnetic order, or give one to a crystal that really has none."], "caution": "Some of these results are doubtful; see the notes after them.", "values": {"has_imaginary_modes": false, "highest_frequency_cm-1": 271, "optical_frequencies_at_gamma_cm-1": [53, 53, 64, 64, 65, 92, 93, 108, 120, 133, 133, 144, 156, 156, 185, 202, 202, 221, 246, 254, 254], "frequencies_at_zone_boundary_cm-1": {"Z": [24, 24, 39, 39, 49, 50, 77, 77, 86, 86, 113, 121, 132, 132, 143, 156, 156, 197, 202, 203, 219, 254, 254, 271], "X": [40, 40, 56, 56, 74, 74, 75, 75, 103, 103, 118, 118, 145, 145, 151, 151, 175, 175, 226, 226, 229, 229, 238, 238], "R": [53, 53, 57, 57, 57, 57, 73, 73, 106, 106, 120, 120, 145, 145, 151, 151, 173, 173, 224, 224, 229, 229, 240, 240], "M": [54, 54, 67, 67, 84, 84, 84, 84, 101, 101, 116, 116, 141, 141, 158, 158, 176, 176, 189, 190, 220, 220, 269, 270], "A": [59, 59, 67, 67, 78, 78, 82, 82, 101, 101, 122, 122, 136, 136, 160, 160, 178, 178, 189, 189, 221, 221, 267, 268]}, "dispersion_cm-1": {"(ζ, 0, 0)": {"ζ = 0": [0, 0, 0, 53, 53, 64, 64, 65, 92, 93, 108, 120, 133, 133, 144, 156, 156, 185, 202, 202, 221, 246, 254, 254], "ζ = 1/8*": [17, 18, 35, 55, 56, 62, 67, 72, 91, 96, 108, 117, 135, 137, 147, 155, 157, 182, 205, 206, 221, 243, 252, 254], "ζ = 1/4*": [32, 39, 49, 56, 61, 65, 71, 87, 92, 103, 107, 114, 139, 140, 152, 157, 158, 178, 212, 216, 222, 238, 246, 251], "ζ = 3/8*": [42, 45, 46, 60, 62, 73, 79, 79, 101, 105, 114, 114, 142, 145, 148, 155, 169, 176, 220, 221, 230, 232, 238, 245], "ζ = 1/2": [40, 40, 56, 56, 74, 74, 75, 75, 103, 103, 118, 118, 145, 145, 151, 151, 175, 175, 226, 226, 229, 229, 238, 238]}, "(ζ, ζ, 0)": {"ζ = 0": [0, 0, 0, 53, 53, 64, 64, 65, 92, 93, 108, 120, 133, 133, 144, 156, 156, 185, 202, 202, 221, 246, 254, 254], "ζ = 1/8*": [25, 29, 46, 53, 62, 67, 68, 75, 90, 99, 109, 114, 137, 139, 150, 154, 158, 180, 200, 218, 220, 241, 247, 256], "ζ = 1/4": [46, 49, 51, 56, 74, 79, 80, 87, 93, 106, 110, 111, 138, 148, 149, 158, 166, 174, 196, 220, 226, 233, 247, 261], "ζ = 3/8*": [50, 56, 59, 65, 77, 80, 84, 92, 98, 102, 117, 121, 136, 142, 156, 157, 175, 176, 191, 201, 220, 224, 265, 266], "ζ = 1/2": [54, 54, 67, 67, 84, 84, 84, 84, 101, 101, 116, 116, 141, 141, 158, 158, 176, 176, 189, 190, 220, 220, 269, 270]}, "(0, 0, ζ)": {"ζ = 0": [0, 0, 0, 53, 53, 64, 64, 65, 92, 93, 108, 120, 133, 133, 144, 156, 156, 185, 202, 202, 221, 246, 254, 254], "ζ = 1/8*": [8, 8, 14, 50, 50, 65, 67, 67, 92, 92, 107, 120, 133, 133, 144, 156, 156, 188, 202, 202, 221, 250, 254, 254], "ζ = 1/4*": [15, 15, 28, 46, 46, 63, 71, 71, 90, 90, 109, 121, 133, 133, 144, 156, 156, 192, 202, 202, 220, 254, 254, 258], "ζ = 3/8*": [21, 21, 39, 42, 42, 58, 75, 75, 87, 88, 112, 121, 132, 132, 143, 156, 156, 196, 202, 203, 219, 254, 254, 267], "ζ = 1/2": [24, 24, 39, 39, 49, 50, 77, 77, 86, 86, 113, 121, 132, 132, 143, 156, 156, 197, 202, 203, 219, 254, 254, 271]}}, "density_of_states": {"bin_width_cm-1": 20, "percent_of_modes": [0, 3, 11, 14, 8, 13, 5, 13, 7, 3, 5, 10, 6, 2]}, "mean_frequency_cm-1": 135, "mean_frequency_by_element_cm-1": {"Eu": 85, "Zn": 118, "Sb": 113, "F": 224}, "debye_temperature_of_the_mean_frequency_K": 259, "widest_gap_cm-1": 10, "branch_groups": [{"branches": 12, "range_cm-1": [0, 122], "kinetic_energy_percent": {"Eu": 48, "Zn": 27, "Sb": 24}}, {"branches": 12, "range_cm-1": [132, 271], "kinetic_energy_percent": {"F": 49, "Sb": 26, "Zn": 23}}], "zero_point_energy_meV_per_atom": 25.1, "vibrational_free_energy_meV_per_atom": {"50 K": 24, "100 K": 18, "200 K": -6, "298 K": -42, "600 K": -196, "1000 K": -460}, "vibrational_entropy_J_per_K_mol_atoms": {"50 K": 6.2, "100 K": 16.1, "200 K": 30.4, "298 K": 39.8, "600 K": 56.8, "1000 K": 69.5}, "isochoric_heat_capacity_J_per_K_mol_atoms": {"50 K": 10.2, "100 K": 18.0, "200 K": 22.7, "298 K": 23.9, "600 K": 24.7, "1000 K": 24.8}, "isochoric_specific_heat_at_298_K_J_per_g_K": 0.267, "mean_on_site_force_constant_N_per_m": {"Eu": 77, "Zn": 61, "Sb": 107, "F": 58}, "rms_displacement_along_one_axis_at_298_K_Å": {"Eu": 0.111, "Zn": 0.128, "Sb": 0.108, "F": 0.116}, "rms_displacement_along_one_axis_at_0_K_Å": {"Eu": 0.04, "Zn": 0.052, "Sb": 0.04, "F": 0.066}, "rms_displacement_by_axis_at_298_K_Å": {"Eu": {"c": 0.128, "perpendicular to c": 0.102}, "Zn": {"c": 0.139, "perpendicular to c": 0.123}, "Sb": {"c": 0.115, "perpendicular to c": 0.104}, "F": {"c": 0.12, "perpendicular to c": 0.114}}}, "structure": {"origin_choice": 2, "cell": {"a": 4.271, "c": 9.325}, "sites": [["Eu", "2c", 0.25, 0.25, 0.3564], ["Zn", "2a", 0.75, 0.25, 0], ["Sb", "2c", 0.25, 0.25, 0.8188], ["F", "2b", 0.75, 0.25, 0.5]], "relaxed_in": "r²SCAN", "starting_structure": "a calculated one from the Open Quantum Materials Database"}, "ground_state": {"method": "r²SCAN", "program": "dft", "energy_above_hull_meV_per_atom": 0, "magnetic_order": "antiferromagnetic", "kind_of_order_is_decided_in_this_method": false}, "notes_on_the_results": {"notes": ["The zone's boundary is listed only where a wave doubles the cell. The softest mode there has 62% of its kinetic energy on Eu and 24% on Sb, and moves the atoms mostly perpendicular to c. Eu moves furthest.", "It's calculated as a metal, without LO–TO splitting, so if the real crystal has a gap, the top of each band of modes may be too low.", "The forces are those of its calculated antiferromagnetic order at 0 K.", "The remaining notes are on the crystal's structure and ground state.", "Going by its formulas, the lowest mixture of competing phases holds more trivalent Eu than the crystal does. r²SCAN binds that ion too weakly, and so puts the crystal too low against that mixture.", "The magnetic order is undecided, since the lowest states are too close to rank with confidence."]}, "run_times": {"this_property": ["r²SCAN single point, 56 runs (spin-polarised): from 22 s (16 atoms, 256 k-points) to 12 min (32 atoms, 128 k-points) on 16 vCPUs, summing to 3.2 h.", "phonopy, phonon spectrum and thermal properties from given force constants (8 atoms): 2 s on 4 vCPUs (Intel Xeon).", "phonopy, phonon density of states from given force constants (8 atoms): 1 s on 4 vCPUs (Intel Xeon).", "phonopy, phonon dispersion from given force constants (8 atoms): 1 s on 4 vCPUs (Intel Xeon).", "Together these used 51 vCPU-hours."]}}